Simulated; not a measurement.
{"formula": "H2SeO4", "space_group": "P2_12_12_1", "property": "orbital make-up of the electronic states", "method": {"name": "r²SCAN+rVV10, with Löwdin's projections of the states", "program": "our DFT code", "known_error": "In our tests on 61 crystals, our DFT code and VASP agreed within 0.05 eV on a centre and 1 point on a share nine times in ten, but another choice of orbitals often changes a share by 10 to 60% of itself, and typically moves a centre by 0.1 eV, or by 0.3 for an early metal's d and 0.7 for a metal's p."}, "notes": ["Our DFT code projects the states on free atoms' orbitals, made orthogonal by Löwdin's method, and our own script averages over energy, so counts and shares are approximate.", "A shell's centre is the mean energy of the middle 80% of its filled states, over all its element's atoms, and its marks are the means around their 10% and 90% points. Its count includes its share of the bonds, so a formally empty shell has one too.", "Energies are from the valence-band top, and states are counted down to −12 eV. A shell may have gaps between its marks, so its centre is a mean and needn't be a level. Weight in a distant band can pull a mark far out, and the centre too.", "The shares of the highest filled and the lowest empty state are means over any states that are degenerate with them. Those within 0.3 eV can differ, since a flatter band nearby can outweigh that state.", "These states are calculated without spin–orbit coupling, which would split Se 4p.", "The remaining notes are on the crystal's structure and ground state.", "In a crystal of molecules, the gap in r²SCAN+rVV10 was typically 35 to 45% narrower than by G₀W₀ in our tests."], "caution": "Some of these results are doubtful; see the notes after them.", "structure": {"cell": {"a": 4.568, "b": 8.078, "c": 8.208}, "sites": [["H", "4a", 0.1996, 0.2264, 0.2033], ["H", "4a", 0.2458, 0.5432, 0.0004], ["Se", "4a", 0.1896, 0.9597, 0.1193], ["O", "4a", 0.0344, 0.8748, 0.2746], ["O", "4a", 0.0476, 0.1428, 0.5349], ["O", "4a", 0.0664, 0.5209, 0.5191], ["O", "4a", 0.15, 0.8576, 0.6692]], "relaxed_in": "r²SCAN+rVV10", "starting_structure": "a measured one from the Crystallography Open Database"}, "values": {"filled_shells": {"H 1s": {"electrons_per_atom": 0.4, "centre_eV": -7.12, "lower_mark_eV": -10.5, "upper_mark_eV": -3.3}, "Se 4p": {"electrons_per_atom": 1.5, "centre_eV": -5.48, "lower_mark_eV": -7.6, "upper_mark_eV": -2.7}, "O 2p": {"electrons_per_atom": 4.8, "centre_eV": -2.37, "lower_mark_eV": -6.9, "upper_mark_eV": -0.4}}, "shares_within_0.3_eV_of_the_valence_band_top_percent": {"O 2p": 99, "the rest": 1}, "shares_within_0.3_eV_of_the_conduction_band_bottom_percent": {"O 2p": 39, "H 1s": 15, "the rest": 45}, "shares_of_the_highest_filled_state_percent": {"O 2p": 99, "the rest": 1}, "shares_of_the_lowest_empty_state_percent": {"O 2p": 37, "H 1s": 17, "the rest": 46}}, "ground_state": {"method": "r²SCAN+rVV10", "program": "our DFT code", "energy_above_hull_meV_per_atom": 19, "magnetic_order": "none"}, "notes_on_the_results": {"notes": ["What a shell has below the lowest energy that is counted, as in the 2s bands of N, O and F, is left out, so its count can be short. That limit may run through a band here, so the marks and centres of H 1s may depend on it.", "The rest of the states lies in shells that aren't named, such as most elements' outer s, or in no orbital, as between the atoms. At the conduction-band bottom it is so large that the named shells are a poor description.", "The remaining notes are on the crystal's structure and ground state.", "Its volume ends 6% smaller than in the measured structure from which it began. The calculation leaves out thermal and zero-point expansion."]}, "run_times": {"this_property": ["Our DFT code, r²SCAN+rVV10 single point with density of states (28 atoms, 54 k-points, 588-point k-mesh for the density of states): 49 s on 16 vCPUs (AMD EPYC)."]}}